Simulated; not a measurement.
{"formula": "Ag2CuSn", "space_group": "F-43m", "property": "relaxed structure and formation energy", "method": {"name": "r²SCAN", "program": "dft", "known_error": "On alloys and other crystals with few anions or none in our tests, it missed measured formation enthalpies by 0.05 eV per atom and volumes by 1.5% on average. Its competing phases and elements may have used any of our builds. Put on one zero, their energies agreed within 0.13 meV per atom in nine of ten, but about one magnetic run in fifty ended in another state."}, "notes": ["A learned potential took the relaxation's first steps, and DFT finished it. No distortion of lower symmetry was looked for, except any that an order of spins or orbitals brings, so the crystal may be unstable against one.", "The values with spin–orbit coupling rest on a further run, with no atom moved. All the others leave it out.", "The hull is built from a list of measured and predicted phases of these elements, in the same method. Most of those were relaxed by a learned potential and then loosely by DFT, which in a few left the potential's cell as it was.", "In our tests the cohesive energies of 22 transition metals missed by 0.4 eV per atom on average, and a compound carries its elements' errors in proportion.", "The states at the Fermi level are averaged over about 0.1 eV.", "A label such as Ag1 counts that element's sites, in the structure's order.", "The formation energy is relative to fcc Ag, fcc Cu and grey Sn.", "Our list of phases has no other structure of this formula, so none was compared.", "r²SCAN puts grey tin, the reference for Sn, about 0.1 eV per atom too far below white tin, the metal (against the real difference in Mehl et al., arXiv:2010.07168). So a metal's formation energy can be about 0.1 eV too high for each Sn atom, as our fit to measured intermetallics also finds, with a wide scatter. That changes its energy above the hull only where elemental Sn is a competing phase."], "values": {"formation_energy_eV_per_atom": 0.118, "energy_above_hull_meV_per_atom": 118, "cohesive_energy_eV_per_atom": 3.11, "band_gap_eV": 0.0, "states_at_fermi_level_per_eV_per_atom": 0.22, "unenhanced_sommerfeld_coefficient_mJ_per_K2_per_mol_of_atoms": 0.52, "density_g_per_cm3": 9.49, "volume_Å3_per_atom": 17.41, "magnetic_order": "none", "formation_energy_with_spin_orbit_eV_per_atom": 0.12, "band_gap_with_spin_orbit_eV": 0.0, "states_at_fermi_level_with_spin_orbit_per_eV_per_atom": 0.22, "dimensions_of_bonding": 3, "is_polar": false, "nearest_neighbours_Å": {"Ag–Ag": 2.83, "Ag–Cu": 2.83, "Ag–Sn": 2.83}, "neighbours": {"Ag1": "4 Ag at 2.83 Å, 4 Sn at 2.83 Å and 6 Cu at 3.27 Å", "Ag2": "4 Ag at 2.83 Å, 4 Cu at 2.83 Å and 6 Sn at 3.27 Å", "Cu": "10 Ag (4 at 2.83 and 6 at 3.27 Å) and 4 Sn at 2.83 Å", "Sn": "10 Ag (4 at 2.83 and 6 at 3.27 Å) and 4 Cu at 2.83 Å"}, "lowest_mixture_of_other_formulas": [{"formula": "Ag", "share_of_atoms": 0.5}, {"formula": "Cu", "share_of_atoms": 0.25}, {"formula": "Sn", "share_of_atoms": 0.25}], "energy_above_that_mixture_meV_per_atom": 118}, "structure": {"cell": {"a": 6.531}, "sites": [["Ag", "4a", 0, 0, 0], ["Ag", "4c", 0.25, 0.25, 0.25], ["Cu", "4b", 0.5, 0.5, 0.5], ["Sn", "4d", 0.75, 0.75, 0.75]], "relaxed_in": "r²SCAN", "before_relaxation": {"source": "a calculated one from the Open Quantum Materials Database", "space_group": "F-43m", "cell": {"a": 6.601}, "sites": [["Ag", "4a", 0, 0, 0], ["Ag", "4c", 0.25, 0.25, 0.25], ["Cu", "4b", 0.5, 0.5, 0.5], ["Sn", "4d", 0.75, 0.75, 0.75]]}}, "notes_on_the_results": {"notes": ["No lower state came from starting with parallel spins."]}, "run_times": {"relaxation_and_ground_state": ["The learned potential PET-MAD, first guess at the structure, which DFT may not use (4 atoms): 13 s on 4 vCPUs (Intel Xeon).", "r²SCAN single point, 4 runs (4 atoms): from 5 s (8×8×8 k-mesh, light settings) to 8 s (8×8×8 k-mesh, spin-polarised, light settings) on 4 vCPUs (Intel Xeon), summing to 28 s.", "r²SCAN relaxation, 2 runs (4 atoms, 4 steps): 9 s (8×8×8 k-mesh) and 20 s (15×15×15 k-mesh) on 4 vCPUs (Intel Xeon).", "r²SCAN single point with band energies (4 atoms, 9×9×9 k-mesh, bands at 108 k-points): 12 s on 4 vCPUs (Intel Xeon).", "r²SCAN single point with density of states (4 atoms, 2,000 k-points): 12 s on 4 vCPUs (Intel Xeon).", "r²SCAN+SOC single point with density of states (4 atoms, 2,000 k-points): 7 s on 16 vCPUs (AMD EPYC).", "Together these used 8.1 vCPU-minutes."]}}